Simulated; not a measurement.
{"formula": "Rb2MnU2Se6", "space_group": "C2/m", "property": "magnetic ground state among collinear orders", "method": {"name": "r²SCAN+rVV10", "program": "dft", "known_error": "On compounds of Ce, Yb and the actinides in our tests, it told rightly whether a magnet has a net moment or is an antiferromagnet in 29 of 41, and gave moments to 30 of 43 that have no magnetic order. Its competing phases and elements may have used any of our builds. Put on one zero, their energies agreed within 0.13 meV per atom in nine of ten, but about one magnetic run in fifty ended in another state."}, "notes": ["The moments are spins alone, and a site's is that within a sphere whose radius is about 0.4 of its atom's shortest bond.", "A label such as Se1 counts that element's sites, in the structure's order.", "The values with spin–orbit coupling rest on a further run, with no atom moved and the spins started along c. All the others leave it out. A small change in an actinide's spin doesn't show that the coupling matters little.", "The polarisation is averaged over about 0.1 eV.", "A partly filled 5f shell has several states in r²SCAN, and a calculation can end in one that is up to 0.1 eV per atom above the lowest, with another gap and another ranking of the magnetic orders.", "The moments on uranium are the spins alone, without the orbital moment, which opposes the spin and is usually as large or larger. The real moments on uranium, and their order, may be quite different, or they may vanish.", "Without a U, r²SCAN+rVV10 can turn an insulating sulfide or selenide with moments into a metal, as r²SCAN did GaV₄S₈ in our tests, though most such metals had no gap in HSE06 either.", "r²SCAN+rVV10 can give a metal moments that are too large, or that the real one lacks, and can choose the wrong order."], "caution": "Some of these results are doubtful; see the notes after them.", "values": {"magnetic_order": "ferromagnetic", "kind_of_order_is_decided_in_this_method": false, "net_moment_μB_per_formula_unit": 9.0, "magnetisation_T": 0.3, "site_moments_μB": {"Mn": 4.45, "U": 2.07, "Se1": -0.06, "Se2": -0.06}, "spin_polarisation_at_fermi_level_percent": 100, "whole_band_gap_of_the_insulating_spin_eV": 2.68, "with_spin_orbit": {"sizes_of_spin_moments_μB": {"Mn": 4.45, "U": 1.92}, "net_spin_moment_μB_per_formula_unit": 8.77}, "without_it_on_the_same_k_points": {"sizes_of_spin_moments_μB": {"Mn": 4.45, "U": 2.08}, "net_spin_moment_μB_per_formula_unit": 9.0}, "list_of_orders": [{"order": "parallel spins", "energy_meV_per_magnetic_atom": 0}, {"order": "spins opposed in none of the U–U pairs at 4.08 Å, none of the Mn–U pairs at 4.08 Å and half of the Mn–Mn pairs at 8.40 Å", "energy_meV_per_magnetic_atom": 0.0}, {"order": "spins opposed in none of the U–U pairs at 4.08 Å, none of the Mn–U pairs at 4.08 Å and all of the Mn–Mn pairs at 8.40 Å", "energy_meV_per_magnetic_atom": 0.1}, {"order": "Mn opposed to U (spins opposed in none of the U–U pairs at 4.08 Å, all of the Mn–U pairs at 4.08 Å and none of the Mn–Mn pairs at 8.40 Å)", "energy_meV_per_magnetic_atom": 21}, {"order": "spins opposed in all of the U–U pairs at 4.08 Å, half of the Mn–U pairs at 4.08 Å and none of the Mn–Mn pairs at 8.40 Å", "energy_meV_per_magnetic_atom": 63}]}, "structure": {"cell": {"a": 7.082, "b": 12.234, "c": 8.401, "beta": 106.27}, "sites": [["Rb", "4g", 0, 0.1657, 0], ["Mn", "2c", 0, 0, 0.5], ["U", "4h", 0, 0.3335, 0.5], ["Se", "4i", 0.2628, 0, 0.3108], ["Se", "8j", 0.2285, 0.1642, 0.692]], "relaxed_in": "r²SCAN+rVV10", "starting_structure": "a calculated one from the Alexandria database"}, "ground_state": {"method": "r²SCAN+rVV10", "program": "dft", "energy_above_hull_meV_per_atom": 31}, "notes_on_the_results": {"notes": ["By their coarse meshes of k-points, the list's energies can be several meV off.", "The magnetic order is undecided, since the lowest states are too close to rank with confidence. One of them has opposed spins and no net moment, and the values are for another.", "This is the lowest state found from 14 collinear starts. The list's distances and energies, per Mn or U atom, are from rougher runs with fewer k-points, on the structure relaxed from parallel spins. With the full k-points, and relaxed only where that promised a gain, the best other state of short period (spins opposed in none of the U–U pairs at 4.08 Å, none of Mn–U at 4.08 Å and all of Mn–Mn at 8.40 Å) lies 0.1 meV per Mn or U atom higher. An order that turns over less often, as with two layers up and two down, or unevenly, as with one spin in four, lies closer to parallel spins, at 0.0 meV per Mn or U atom with the full k-points, but isn't counted as the best other state. The list leaves out further states, from +21 up.", "It is a half-metal, with its gap in the minority spin. r²SCAN puts the filled 5f levels of uranium too high and the empty ones too low, which can close a gap, and then makes its magnetic order and spin polarisation unreliable."]}}